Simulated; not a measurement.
{"formula": "Ba4RhO6", "space_group": "R-3c", "property": "relaxed structure and formation energy", "method": {"name": "r²SCAN", "program": "dft", "known_error": "On oxides and halides in our tests, it missed measured formation enthalpies by 0.07 eV per atom and volumes by 1% on average. Its competing phases and elements may have used one too. Put on one zero, their energies agreed within 0.13 meV per atom in nine of ten, but about one magnetic run in fifty ended in another state."}, "notes": ["A learned potential took the relaxation's first steps, and DFT finished it. No distortion of lower symmetry was looked for, except any that an order of spins or orbitals brings, so the crystal may be unstable against one.", "The hull is built from a list of measured and predicted phases of these elements, in the same method. Most of those were relaxed by a learned potential and then loosely by DFT, which in a few left the potential's cell as it was.", "In our tests the cohesive energies of 22 transition metals missed by 0.4 eV per atom on average, and a compound carries its elements' errors in proportion.", "A label such as Ba1 counts that element's sites, in the structure's order.", "The formation energy is relative to bcc Ba, fcc Rh and O₂ molecules.", "Our list of phases has no other structure of this formula, so none was compared.", "Its gap is called direct or indirect in the zone of the magnetic cell, which is twice as large as the crystal's primitive cell and folds its bands.", "The calculation leaves out spin–orbit coupling, which is strong on Rh, and can change or remove the moments, and with them the order and any gap.", "r²SCAN can choose the wrong magnetic order, or give one to a crystal that really has none."], "caution": "Some of these results are doubtful; see the notes after them.", "structure": {"cell": {"a": 10.223, "c": 12.652}, "sites": [["Ba", "6a", 0, 0, 0.25], ["Ba", "18e", 0.3691, 0, 0.25], ["Rh", "6b", 0, 0, 0], ["O", "36f", 0.0219, 0.176, 0.4064]], "relaxed_in": "r²SCAN", "before_relaxation": {"source": "a calculated one from the Alexandria database", "space_group": "R-3c", "cell": {"a": 10.361, "c": 12.808}, "sites": [["Ba", "6a", 0, 0, 0.25], ["Ba", "18e", 0.3701, 0, 0.25], ["Rh", "6b", 0, 0, 0], ["O", "36f", 0.0222, 0.1766, 0.4057]]}}, "values": {"formation_energy_eV_per_atom": -2.389, "energy_above_hull_meV_per_atom": 0, "cohesive_energy_eV_per_atom": 5.17, "band_gap_eV": 0.22, "gap_is_direct": false, "least_direct_gap_eV": 0.23, "density_g_per_cm3": 6.51, "volume_Å3_per_atom": 17.35, "magnetic_order": "antiferromagnetic", "kind_of_order_is_decided_in_this_method": true, "net_moment_μB_per_formula_unit": 0.0, "dimensions_of_bonding": 3, "is_polar": false, "nearest_neighbours_Å": {"Rh–O": 2.07, "Ba–O": 2.61}, "neighbours": {"Ba1": "6 O at 2.61 Å [distorted BaO₆ trigonal prism]", "Ba2": "8 O at 2.72 to 2.88 Å", "Rh": "6 O at 2.07 Å [RhO₆ octahedron]", "O": "1 Rh at 2.07 Å and 5 Ba at 2.61 to 2.88 Å"}, "shortest_distances_of_other_pairs_Å": {"Ba–Rh": 3.16, "Ba–Ba": 3.77}, "lowest_mixture_of_other_formulas": [{"formula": "Ba5Rh2O9", "space_group": "P321", "share_of_atoms": 0.727, "formation_energy_eV_per_atom": -2.247, "structure_is_by_analogy": true}, {"formula": "BaO", "space_group": "Fm-3m", "share_of_atoms": 0.273, "formation_energy_eV_per_atom": -2.759, "structure_is_from": "the Materials Project"}], "energy_above_that_mixture_meV_per_atom": -2}, "notes_on_the_results": {"notes": ["Through its 6 O, Ba1 shares faces with 2 Rh, edges with 9 Ba, and corners with 6 Ba (Ba–O–Ba 174°). Through its 8 O, Ba2 shares faces with 4 Ba and 2 Rh, edges with 7 Ba, and corners with 6 Ba and 2 Rh. Through its 6 O, Rh shares faces with 8 Ba, and corners with 6 Ba.", "The relaxed crystal is itself among the listed phases, one built by analogy with a form of Sr₄RhO₆.", "The starting structure's symmetry leaves electrons in a partly filled degenerate level, so strains that split it were tried too, and led to this state.", "A distortion to a lower symmetry strains the crystal by up to 0.5% and shifts atoms by up to 0.05 Å, which is averaged out in the structure that is given. Before that averaging, Rh has 6 O (2 at 2.04, 2 at 2.05 and 2 at 2.12 Å).", "Without a U, the gap in r²SCAN of a compound with moments on an open d shell can be several times too narrow."]}, "run_times": {"relaxation_and_ground_state": ["The learned potential PET-MAD, first guess at the structure, which DFT may not use (22 atoms): 13 s on 4 vCPUs (Intel Xeon).", "r²SCAN single point, 3 runs (22 atoms): from 14 s (108 k-points, light settings) to 20 s (54 k-points, spin-polarised, light settings) on 4 vCPUs (AMD EPYC), summing to 53 s.", "r²SCAN single point, 20 runs (spin-polarised): from 10 s (22 atoms, 108 k-points, light settings) to 63 s (44 atoms, 64 k-points, light settings) on 16 vCPUs (AMD EPYC), summing to 8.4 min.", "r²SCAN relaxation, 4 runs (spin-polarised): from 18 s (22 atoms, 108 k-points, 5 steps) to 1.7 min (44 atoms, 54 k-points, 9 steps) on 16 vCPUs (AMD EPYC), summing to 3.8 min.", "r²SCAN single point (22 atoms, 108 k-points, spin-polarised, light settings): 23 s on 16 vCPUs (AMD EPYC).", "r²SCAN single point with band energies, 2 runs (44 atoms, 54 k-points, spin-polarised): 45 s (bands at 21 k-points) and 1.8 min (bands at 77 k-points) on 16 vCPUs (AMD EPYC).", "Together these used 4.1 vCPU-hours."]}}